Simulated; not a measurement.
{"formula": "SrCuSi2", "space_group": "Pnma", "property": "orbital make-up of the electronic states", "method": {"name": "r²SCAN, with Löwdin's projections of the states", "program": "our DFT code", "known_error": "In our tests on 61 crystals, our DFT code and VASP agreed within 0.05 eV on a centre and 1 point on a share nine times in ten, but another choice of orbitals often changes a share by 10 to 60% of itself, and typically moves a centre by 0.1 eV, or by 0.3 for an early metal's d and 0.7 for a metal's p."}, "notes": ["Our DFT code projects the states on free atoms' orbitals, made orthogonal by Löwdin's method, and our own script averages over energy, so counts and shares are approximate.", "A shell's centre is the mean energy of the middle 80% of its filled states, over all its element's atoms, and its marks are the means around their 10% and 90% points. Its count includes its share of the bonds, so a formally empty shell has one too.", "Energies are from the Fermi level, and states are counted down to −12 eV, or −17 for Si 3p. A shell may have gaps between its marks, so its centre is a mean and needn't be a level. Weight in a distant band can pull a mark far out, and the centre too.", "Densities of states are of both spins, and are converged to about 5%, except beside narrow peaks and in dips. Those at the Fermi level are averaged over about 0.1 eV, so beside a steep edge they take in its tail.", "The rest of the states lies in shells that aren't named, such as most elements' outer s, or in no orbital, as between the atoms. Most metals' empty p shells aren't projected on, so their neighbours' counts and shares take in part of that weight.", "The empty d shell of Sr is projected on for the shares, and not for the counts.", "The d shell of Sr is wide enough to take in part of the neighbours' states, so its weight at the Fermi level can be too high."], "values": {"filled_shells": {"Cu 3d": {"electrons_per_atom": 9.7, "centre_eV": -3.4, "lower_mark_eV": -4.2, "upper_mark_eV": -2.3}, "Si 3p": {"electrons_per_atom": 3.4, "centre_eV": -3.15, "lower_mark_eV": -7.1, "upper_mark_eV": -0.7}}, "states_at_the_fermi_level_per_eV_per_atom": 0.3, "mean_states_per_eV_per_atom_in_ranges_from_the_fermi_level": {"−1.5 to 0 eV": 0.38, "−0.3 to 0 eV": 0.33, "0 to 0.3 eV": 0.28, "0 to 1.5 eV": 0.2}, "shares_at_the_fermi_level_percent": {"Si 3p": 51, "Sr 4d": 29, "Cu 3d": 10, "the rest": 10}, "states_at_the_fermi_level_per_eV_per_atom_of_its_element": {"Sr 4d": 0.35, "Cu 3d": 0.13, "Si 3p": 0.3}}, "structure": {"cell": {"a": 7.11, "b": 4.087, "c": 10.788}, "sites": [["Sr", "4c", 0.128, 0.25, 0.1322], ["Cu", "4c", 0.131, 0.25, 0.4263], ["Si", "4c", 0.039, 0.25, 0.6458], ["Si", "4c", 0.2077, 0.25, 0.8443]], "relaxed_in": "r²SCAN", "starting_structure": "a calculated one from the Alexandria database"}, "ground_state": {"method": "r²SCAN", "program": "our DFT code", "energy_above_hull_meV_per_atom": 59, "magnetic_order": "none"}, "notes_on_the_results": {"notes": ["Within 1.5 eV of the Fermi level the density of states, per eV and atom and averaged over about 0.1 eV, is highest (0.45) at −0.85 eV. Within 1.5 eV of the Fermi level it is lowest (0.12) at +1.25 eV."]}, "run_times": {"this_property": ["Our DFT code, r²SCAN single point with density of states, 2 runs (16 atoms, 180 k-points, 960-point k-mesh for the density of states): 58 to 74 s each on 16 vCPUs (Intel Xeon).", "Of these, the runs added for the analysis of the shells (methods run: r²SCAN) used 15 vCPU-minutes.", "Of these, the runs added for the analysis of the Fermi level (methods run: r²SCAN) used 20 vCPU-minutes.", "A calculation may also rest on runs that weren't added for it."]}}